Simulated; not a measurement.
{"formula": "Ag2MnGeTe4", "space_group": "Pmn2_1", "property": "band gap and magnetic moments under pressure", "method": {"name": "r²SCAN+rVV10, from cells of slightly less and more volume with the shape and atoms relaxed, at 0 K", "program": "dft", "known_error": "In our tests of r²SCAN on nine mostly stiff crystals without moments, the gap's dE/d ln V was on average 1.0 eV from the measured one and its dE/dP 7 meV per GPa, though a soft crystal's error per GPa can be many times that, and those tests say nothing of a magnet's slopes."}, "notes": ["The slopes leave out spin–orbit coupling, which can change them.", "The remaining notes are on the crystal's structure and ground state.", "Without a U, the gap in r²SCAN+rVV10 of a compound with moments on an open d shell can be several times too narrow.", "r²SCAN+rVV10 can choose the wrong magnetic order, or give one to a crystal that really has none."], "caution": "The crystal's structure or ground state is in some doubt; see the notes after the results.", "structure": {"cell": {"a": 8.718, "b": 7.702, "c": 7.315}, "sites": [["Ag", "4b", 0.2451, 0.1793, 0], ["Mn", "2a", 0, 0.3468, 0.4777], ["Ge", "2a", 0, 0.6669, 0.984], ["Te", "2a", 0, 0.3556, 0.8507], ["Te", "2a", 0, 0.6714, 0.3403], ["Te", "4b", 0.243, 0.8368, 0.874]], "relaxed_in": "r²SCAN+rVV10", "starting_structure": "a calculated one from the Alexandria database"}, "values": {"gap_slope_with_pressure_meV_per_GPa": null, "gap_slope_with_log_volume_eV": null, "least_direct_gap_slope_with_log_volume_eV": -1.83, "log_moment_slope_with_log_volume": 0.12, "hydrostatic_bulk_modulus_GPa": 44.2}, "ground_state": {"method": "r²SCAN+rVV10", "program": "dft", "energy_above_hull_meV_per_atom": 31, "band_gap_eV": 0.49, "band_gap_with_spin_orbit_eV": 0.39, "magnetic_order": "antiferromagnetic"}, "notes_on_the_results": {"notes": ["With 2% less and more volume (steps of 0.02 in ln V), and the shape and atoms relaxed, in the same magnetic order, the pressure changes by +0.92 and −0.85 GPa, which is a bulk modulus of 44.2 GPa. Each 1% of volume changes a by 0.39%, b by 0.34% and c by 0.27%.", "The r²SCAN+rVV10 gap changes by −2 meV when squeezed and by −28 meV when stretched. Those make no single slope, as the bottom of the conduction bands moves to another k-point when stretched. The squeezed side alone gives a dE/d ln V of 0.10 eV and the stretched side −1.42, and neither counts as a result.", "The least direct gap changes by +37 meV when squeezed and by −37 meV when stretched, so its dE/d ln V is −1.83 eV and its dE/dP is 41.4 meV per GPa.", "The integral of the spin density's size, which is 0.62 μB per atom, changes by −0.24% when squeezed and by +0.23% when stretched, so d ln m/d ln V is 0.12.", "The remaining notes are on the crystal's structure and ground state.", "The ground state's band edges weren't searched for again with spin–orbit coupling, so its gap with that may be too wide."]}, "run_times": {"this_property": ["r²SCAN+rVV10 relaxation in a fixed cell, 7 runs (32 atoms, 48 k-points, spin-polarised): from 2.2 min (1 step) to 8.6 min (5 steps) on 16 vCPUs, summing to 30 min.", "r²SCAN+rVV10 single point with band energies, 3 runs (32 atoms, 48 k-points, bands at 35 k-points, spin-polarised): 2.0 to 3.5 min each on 16 vCPUs (Intel Xeon), summing to 8.4 min.", "Together these used 10 vCPU-hours."]}}